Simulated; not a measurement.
{"formula": "NbV2Mo", "space_group": "P4/mmm", "property": "magnetic ground state among collinear orders", "method": {"name": "r²SCAN", "program": "dft", "known_error": "On metals of V to Ni other than oxides and halides in our tests, it told rightly whether a magnet has a net moment or is an antiferromagnet in 82 of 96, made strong magnets' net moments 14% too large on average, and gave moments to 13 of 22 that have no magnetic order. Its competing phases and elements may have used any of our builds. Put on one zero, their energies agreed within 0.13 meV per atom in nine of ten, but about one magnetic run in fifty ended in another state."}, "notes": ["The moments are spins alone, and a site's is that within a sphere whose radius is about 0.4 of its atom's shortest bond.", "Plain r²SCAN's moments in the antiferromagnetic metals that we tested were about right where the measured ones are large, but 1 to 2 μB too high where those are about 2 μB or less. Plain r²SCAN also gives moments, small or large, to many metals that have no magnetic order."], "caution": "Some of these results are doubtful; see the notes after them.", "structure": {"cell": {"a": 3.098, "c": 6.263}, "sites": [["Nb", "1a", 0, 0, 0], ["V", "2h", 0.5, 0.5, 0.2622], ["Mo", "1b", 0, 0, 0.5]], "relaxed_in": "r²SCAN", "starting_structure": "a calculated one from the Alexandria database"}, "values": {"magnetic_order": "antiferromagnetic", "kind_of_order_is_decided_in_this_method": true, "net_moment_μB_per_formula_unit": 0.0, "site_moments_μB": {"V": [0.49, -0.49]}, "list_of_orders": [{"order": "the ground state's order (spins opposed in all of the V–V pairs at 3.09 Å)", "energy_meV_per_magnetic_atom": -2.7}, {"order": "no moments", "energy_meV_per_magnetic_atom": 0}]}, "ground_state": {"method": "r²SCAN", "program": "dft", "energy_above_hull_meV_per_atom": 72}, "notes_on_the_results": {"notes": ["By their coarse meshes of k-points, the list's energies can be several meV off.", "Spins are parallel out to 2.98 Å, and opposed in all of the V–V pairs at 3.10 Å and in all at 3.28 Å. The spins form (111) layers 1.1 Å apart, two up and two down. DFT often gives a metal weak moments that the real one lacks, so this one's may not be real.", "This is the lowest state found from 14 collinear starts. The list's distances and energies, per V, are from rougher runs with fewer k-points, on the structure relaxed from parallel spins. With the two compared states relaxed and with the full k-points, this state lies 4.4 meV per V below the state without moments."]}}